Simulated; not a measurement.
{"formula": "CsI4", "space_group": "P2_1/c", "property": "Bader charges", "method": {"name": "r²SCAN+rVV10, with Bader's analysis of the density", "program": "our DFT code", "known_error": "In our tests on over 100 crystals, our DFT code's and VASP's mean charges of an element differed by 0.01 e in the median, and by about 0.3 e at most, in perchlorates, where our DFT code's match a calculation with all the electrons."}, "notes": ["Sites are numbered by element in the order of the structure's list, and are given only where an element's atoms differ by 0.05 e or more.", "A Bader charge is not an oxidation state: in a salt it's usually smaller, and in an alloy it also counts how the atoms share the space.", "Our own script averages the atoms' charges, and gives any maximum of the density on a bond between two like atoms of a non-metal or metalloid to those atoms.", "The values leave out spin–orbit coupling.", "The remaining notes are on the crystal's structure and ground state.", "The gap of a halide in r²SCAN+rVV10 is typically 25 to 35% too narrow, by our tests.", "With spin–orbit coupling a gap in r²SCAN+rVV10 is usually too narrow, so it needn't be nearer the real one than the gap without."], "caution": "The crystal's structure or ground state is in some doubt; see the notes after the results.", "values": {"mean_charges_e": {"Cs": 0.83, "I": -0.21}, "charges_of_unlike_sites_e": {"I1": -0.13, "I2": -0.37, "I3": -0.02, "I4": -0.3}, "mean_basin_volumes_Å3": {"Cs": 39.1, "I": 47.1}}, "structure": {"cell": {"a": 10.138, "b": 8.904, "c": 11.125, "beta": 114.7}, "sites": [["Cs", "4e", 0.2244, 0.125, 0.3103], ["I", "4e", 0.0487, 0.6459, 0.9936], ["I", "4e", 0.172, 0.5175, 0.4547], ["I", "4e", 0.3815, 0.7097, 0.3928], ["I", "4e", 0.4409, 0.0963, 0.6833]], "relaxed_in": "r²SCAN+rVV10", "starting_structure": "a calculated one from the Materials Project"}, "ground_state": {"method": "r²SCAN+rVV10", "program": "our DFT code", "energy_above_hull_meV_per_atom": 0, "magnetic_order": "none"}, "notes_on_the_results": {"notes": ["The remaining notes are on the crystal's structure and ground state.", "The ground state's band edges weren't searched for again with spin–orbit coupling, so its gap with that may be too wide."]}, "run_times": {"this_property": ["Our DFT code, r²SCAN+rVV10 single point with Bader charges (20 atoms, 60 k-points): 41 s on 16 vCPUs (AMD EPYC)."]}}